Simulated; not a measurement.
{"formula": "C15H17NO2S", "space_group": "P-1", "property": "electric field gradients and quadrupole couplings", "method": {"name": "r²SCAN+rVV10", "program": "dft", "known_error": "In our tests on 74 crystals, 83 quadrupole couplings of various elements lay typically 10% from the measured ones, and within 25% four times in five, though small ones can be far off."}, "notes": ["The gradients are for atoms at rest. Vzz is the tensor's principal value of largest size. A coupling is the size of eQVzz/h, for the isotope's tabulated quadrupole moment Q (Stone, IAEA, INDC(NDS)-0833, 2021). A site's number counts its element's sites in the structure's order.", "Our tests had no ²H, and no ¹⁴N in a molecule. Where water or a CH₃, NH₃ or NH₄ group turns, a measured coupling is an average, and can be far smaller.", "The remaining notes are on the crystal's structure and ground state.", "In a crystal of molecules, the gap in r²SCAN+rVV10 was typically 35 to 45% narrower than by G₀W₀ in our tests."], "values": {"sites": {"C1": {"Vzz_1e21_V_per_m2": 0.78, "asymmetry": 0.55}, "C2": {"Vzz_1e21_V_per_m2": 0.73, "asymmetry": 0.62}, "C3": {"Vzz_1e21_V_per_m2": 2.87, "asymmetry": 0.18}, "C4": {"Vzz_1e21_V_per_m2": 3.5, "asymmetry": 0.16}, "C5": {"Vzz_1e21_V_per_m2": 2.57, "asymmetry": 0.24}, "C6": {"Vzz_1e21_V_per_m2": 2.32, "asymmetry": 0.44}, "C7": {"Vzz_1e21_V_per_m2": 2.68, "asymmetry": 0.14}, "C8": {"Vzz_1e21_V_per_m2": 2.64, "asymmetry": 0.16}, "C9": {"Vzz_1e21_V_per_m2": 3.34, "asymmetry": 0.26}, "C10": {"Vzz_1e21_V_per_m2": 3.07, "asymmetry": 0.19}, "C11": {"Vzz_1e21_V_per_m2": 2.92, "asymmetry": 0.31}, "C12": {"Vzz_1e21_V_per_m2": -2.88, "asymmetry": 0.42}, "C13": {"Vzz_1e21_V_per_m2": -2.1, "asymmetry": 0.23}, "C14": {"Vzz_1e21_V_per_m2": 0.67, "asymmetry": 0.52}, "C15": {"Vzz_1e21_V_per_m2": 2.41, "asymmetry": 0.22}, "H1": {"Vzz_1e21_V_per_m2": 2.77, "asymmetry": 0.03, "isotope": "2H", "quadrupole_coupling_size_MHz": 0.192, "highest_NQR_line_MHz": 0.145}, "H2": {"Vzz_1e21_V_per_m2": 2.81, "asymmetry": 0.07, "isotope": "2H", "quadrupole_coupling_size_MHz": 0.194, "highest_NQR_line_MHz": 0.149}, "H3": {"Vzz_1e21_V_per_m2": 2.78, "asymmetry": 0.04, "isotope": "2H", "quadrupole_coupling_size_MHz": 0.192, "highest_NQR_line_MHz": 0.146}, "H4": {"Vzz_1e21_V_per_m2": 2.83, "asymmetry": 0.03, "isotope": "2H", "quadrupole_coupling_size_MHz": 0.195, "highest_NQR_line_MHz": 0.148}, "H5": {"Vzz_1e21_V_per_m2": 2.78, "asymmetry": 0.03, "isotope": "2H", "quadrupole_coupling_size_MHz": 0.192, "highest_NQR_line_MHz": 0.145}, "H6": {"Vzz_1e21_V_per_m2": 2.88, "asymmetry": 0.07, "isotope": "2H", "quadrupole_coupling_size_MHz": 0.199, "highest_NQR_line_MHz": 0.152}, "H7": {"Vzz_1e21_V_per_m2": 2.76, "asymmetry": 0.03, "isotope": "2H", "quadrupole_coupling_size_MHz": 0.191, "highest_NQR_line_MHz": 0.145}, "H8": {"Vzz_1e21_V_per_m2": 2.75, "asymmetry": 0.03, "isotope": "2H", "quadrupole_coupling_size_MHz": 0.19, "highest_NQR_line_MHz": 0.144}, "H9": {"Vzz_1e21_V_per_m2": 2.85, "asymmetry": 0.06, "isotope": "2H", "quadrupole_coupling_size_MHz": 0.197, "highest_NQR_line_MHz": 0.151}, "H10": {"Vzz_1e21_V_per_m2": 2.87, "asymmetry": 0.07, "isotope": "2H", "quadrupole_coupling_size_MHz": 0.198, "highest_NQR_line_MHz": 0.152}, "H11": {"Vzz_1e21_V_per_m2": 2.79, "asymmetry": 0.06, "isotope": "2H", "quadrupole_coupling_size_MHz": 0.193, "highest_NQR_line_MHz": 0.148}, "H12": {"Vzz_1e21_V_per_m2": 2.87, "asymmetry": 0.06, "isotope": "2H", "quadrupole_coupling_size_MHz": 0.198, "highest_NQR_line_MHz": 0.152}, "H13": {"Vzz_1e21_V_per_m2": 2.79, "asymmetry": 0.04, "isotope": "2H", "quadrupole_coupling_size_MHz": 0.193, "highest_NQR_line_MHz": 0.147}, "H14": {"Vzz_1e21_V_per_m2": 2.8, "asymmetry": 0.02, "isotope": "2H", "quadrupole_coupling_size_MHz": 0.193, "highest_NQR_line_MHz": 0.146}, "H15": {"Vzz_1e21_V_per_m2": 2.89, "asymmetry": 0.07, "isotope": "2H", "quadrupole_coupling_size_MHz": 0.2, "highest_NQR_line_MHz": 0.154}, "H16": {"Vzz_1e21_V_per_m2": 2.82, "asymmetry": 0.04, "isotope": "2H", "quadrupole_coupling_size_MHz": 0.195, "highest_NQR_line_MHz": 0.148}, "H17": {"Vzz_1e21_V_per_m2": 3.13, "asymmetry": 0.18, "isotope": "2H", "quadrupole_coupling_size_MHz": 0.216, "highest_NQR_line_MHz": 0.172}, "O1": {"Vzz_1e21_V_per_m2": 11.6, "asymmetry": 0.22, "isotope": "17O", "quadrupole_coupling_size_MHz": 7.18, "highest_NQR_line_MHz": 2.13}, "O2": {"Vzz_1e21_V_per_m2": 12.2, "asymmetry": 0.13, "isotope": "17O", "quadrupole_coupling_size_MHz": 7.53, "highest_NQR_line_MHz": 2.25}, "N": {"Vzz_1e21_V_per_m2": -9.5, "asymmetry": 0.35, "Vzz_axis": "at 70° to the line to its nearest atom, an H", "isotope": "14N", "quadrupole_coupling_size_MHz": 4.7, "highest_NQR_line_MHz": 3.94}, "S": {"Vzz_1e21_V_per_m2": 3.72, "asymmetry": 0.34, "isotope": "33S", "quadrupole_coupling_size_MHz": 6.24, "highest_NQR_line_MHz": 3.18}}}, "structure": {"cell": {"a": 8.505, "b": 9.031, "c": 10.134, "alpha": 70.32, "beta": 82.82, "gamma": 66.86}, "sites": [["C", "2i", 0.0387, 0.3505, 0.2918], ["C", "2i", 0.0871, 0.0065, 0.6827], ["C", "2i", 0.0839, 0.8427, 0.9381], ["C", "2i", 0.1125, 0.4929, 0.7065], ["C", "2i", 0.1638, 0.7403, 0.0662], ["C", "2i", 0.1768, 0.8913, 0.8193], ["C", "2i", 0.1784, 0.3642, 0.8321], ["C", "2i", 0.1901, 0.4703, 0.5809], ["C", "2i", 0.3149, 0.2154, 0.8336], ["C", "2i", 0.3274, 0.3224, 0.58], ["C", "2i", 0.341, 0.6781, 0.0804], ["C", "2i", 0.3551, 0.8292, 0.8341], ["C", "2i", 0.3885, 0.1959, 0.7067], ["C", "2i", 0.4237, 0.5635, 0.2196], ["C", "2i", 0.4357, 0.7224, 0.9621], ["H", "2i", -0.0156, 0.7104, 0.7764], ["H", "2i", 0.0544, 0.1096, 0.0704], ["H", "2i", 0.0511, 0.9556, 0.3043], ["H", "2i", 0.0721, 0.2581, 0.3959], ["H", "2i", 0.1509, 0.3816, 0.2496], ["H", "2i", 0.087, 0.7086, 0.1572], ["H", "2i", 0.1171, 0.121, 0.6438], ["H", "2i", 0.124, 0.946, 0.6005], ["H", "2i", 0.1214, 0.3806, 0.9308], ["H", "2i", 0.1417, 0.5697, 0.4826], ["H", "2i", 0.3648, 0.1175, 0.9318], ["H", "2i", 0.3867, 0.3049, 0.4826], ["H", "2i", 0.385, 0.4545, 0.2576], ["H", "2i", 0.3851, 0.6299, 0.2979], ["H", "2i", 0.426, 0.327, 0.0321], ["H", "2i", 0.4373, 0.4846, 0.7863], ["H", "2i", 0.4043, 0.906, 0.6201], ["O", "2i", 0.3474, 0.0631, 0.1655], ["O", "2i", 0.3615, 0.9756, 0.4251], ["N", "2i", 0.4586, 0.8712, 0.7159], ["S", "2i", 0.4467, -0.0024, 0.2915]], "relaxed_in": "r²SCAN+rVV10", "starting_structure": "a measured one from the Crystallography Open Database"}, "ground_state": {"method": "r²SCAN+rVV10", "program": "dft", "energy_above_hull_meV_per_atom": 164, "magnetic_order": "none"}, "notes_on_the_results": {"notes": ["By Löwdin's projections, N's p orbital along the axis of Vzz holds 1.72 electrons, and the two across it 1.24 each on average. These counts move charge from anions to cations, so they compare only between sites with like neighbours, and to about 0.03 electron. In our tests such counts followed large changes of a gradient, but not always those of about 10%.", "The remaining notes are on the crystal's structure and ground state.", "Its volume ends 8% smaller and its cell's b ends 7% shorter than in the measured structure from which it began. The calculation leaves out thermal and zero-point expansion."]}, "run_times": {"this_property": ["r²SCAN+rVV10 single point with electric field gradients (72 atoms, 60 k-points): 25 s on 16 vCPUs (AMD EPYC).", "r²SCAN+rVV10 single point (72 atoms, 60 k-points): 31 s on 16 vCPUs (AMD EPYC).", "Together these used 15 vCPU-minutes."]}}